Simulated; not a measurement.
{"formula": "Ti5Ta", "space_group": "Cm", "property": "Bader charges", "method": {"name": "r²SCAN, with Bader's analysis of the density", "program": "our DFT code", "known_error": "In our tests on over 100 crystals, our DFT code's and VASP's mean charges of an element differed by 0.01 e in the median, and by about 0.3 e at most, in perchlorates, where our DFT code's match a calculation with all the electrons."}, "notes": ["Sites are numbered by element in the order of the structure's list, and are given only where an element's atoms differ by 0.05 e or more.", "A Bader charge is not an oxidation state: in a salt it's usually smaller, and in an alloy it also counts how the atoms share the space.", "Our own script averages the atoms' charges, and gives any maximum of the density on a bond between two like atoms of a non-metal or metalloid to those atoms.", "Electrons between the atoms, as in an electride, count as an atom's unless the density has a maximum there.", "The values leave out spin–orbit coupling."], "caution": "The crystal's structure or ground state is in some doubt; see the notes after the results.", "structure": {"cell": {"a": 10.861, "b": 2.789, "c": 8.044, "beta": 120.72}, "sites": [["Ti", "2a", 0, 0, 0], ["Ti", "2a", 0.0024, 0, 0.3388], ["Ti", "2a", 0.2518, 0, 0.9959], ["Ti", "2a", 0.4905, 0, 0.6623], ["Ti", "2a", 0.7455, 0, 0.665], ["Ta", "2a", 0.7454, 0, 0.3259]], "relaxed_in": "r²SCAN", "starting_structure": "a calculated one from the Alexandria database"}, "values": {"mean_charges_e": {"Ti": 0.31, "Ta": -1.54}, "charges_of_unlike_sites_e": {"Ti1": 0.04, "Ti2": 0.52, "Ti3": 0.53, "Ti4": 0.59, "Ti5": -0.15}, "mean_basin_volumes_Å3": {"Ti": 15.6, "Ta": 26.5}}, "ground_state": {"method": "r²SCAN", "program": "our DFT code", "energy_above_hull_meV_per_atom": 55, "magnetic_order": "antiferromagnetic"}, "notes_on_the_results": {"notes": ["The remaining notes are on the crystal's structure and ground state.", "DFT often gives a metal weak moments that the real one lacks, so this one's may not be real."]}, "run_times": {"this_property": ["Our DFT code, r²SCAN single point with Bader charges (12 atoms, 432 k-points, spin-polarised): 2.5 min on 16 vCPUs (AMD EPYC)."]}}